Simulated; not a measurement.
{"formula": "TlSeS", "space_group": "C2", "property": "spin–orbit splittings at the band edges", "method": {"name": "r²SCAN with spin–orbit coupling", "program": "dft", "known_error": "In our tests on 11 semiconductors with no atom heavier than tellurium, r²SCAN's split-off energies were typically 5% under the measured ones (in Carrier and Wei, arXiv:cond-mat/0403409), while its gaps are usually too narrow, and its spin splittings have had only one test against measurement (Sakano et al., arXiv:1205.3005)."}, "notes": ["The bands, and so the gap, were made self-consistent with spin–orbit coupling, with no atom moved.", "Coordinates of k are in the reciprocal axes of the conventional cell.", "The remaining notes are on the crystal's structure and ground state.", "Without spin–orbit coupling, a narrow gap in r²SCAN+rVV10 of a compound of Sb, Te, Hg or Tl can be too wide as well as too narrow.", "With spin–orbit coupling a gap in r²SCAN+rVV10 is usually too narrow, so it needn't be nearer the real one than the gap without."], "structure": {"cell": {"a": 9.474, "b": 7.716, "c": 5.224, "beta": 122.55}, "sites": [["Tl", "4c", 0.1347, 0, 0.3782], ["Se", "4c", 0.225, 0.2662, 0.9758], ["S", "4c", 0.0319, 0.4798, 0.8396]], "relaxed_in": "r²SCAN+rVV10", "starting_structure": "a calculated one from the Alexandria database"}, "values": {"r²SCAN_gap_without_the_coupling_eV": 1.11, "r²SCAN_gap_with_the_coupling_eV": 0.95, "valence_top_at": "zone-boundary point k = (1, 0, −0.5)", "conduction_bottom_at": "near k = (0.42, 0, 0.33)", "valence_spin_splitting_meV": 0, "valence_spin_splitting_coefficient_α_eV_Å": 0.12, "conduction_spin_splitting_meV": 110}, "ground_state": {"method": "r²SCAN+rVV10", "program": "dft", "energy_above_hull_meV_per_atom": 40, "magnetic_order": "none"}, "notes_on_the_results": {"notes": ["Without the coupling, neither edge is a threefold level that lies clear of the other bands, so no split-off energy is given.", "Spins at the valence edge: the band's two branches lie within 1 meV of each other. Near the zone-boundary point k = (1, 0, −0.5) they part by 2αk, with a linear coefficient α of 0.12 eV Å roughly along [1 0 0], 0.05 along [0 1 0], and next to nothing at right angles to both. The spins mix Rashba's pattern with a radial one. Their component along any one axis makes up at most 82% of their squared length, with each direction of k weighted by its splitting squared. Rashba's pattern makes up 23% of the spins' squared length, with the same weights.", "Spins at the conduction edge: the band's two branches lie 105 meV apart, with their spins roughly along [1 0 −3]. The edge is a valley away from the k-points at which time reversal makes them meet, so it has no linear coefficient. Of such points the band comes nearest to the edge at Γ, 145 meV higher, near which its branches part by 2αk, with α of 0.36 eV Å along [1 0 1], 0.07 along [0 0 1], and next to nothing at right angles to both."]}, "run_times": {"this_property": ["r²SCAN single point, 2 runs (6 atoms): 14 s (75 k-points) and 26 s (252 k-points) on 4 vCPUs (Intel Xeon).", "r²SCAN single point with band energies, 3 runs (6 atoms, 75 k-points): from 22 s (bands at 45 k-points) to 29 s (bands at 72 k-points) on 4 vCPUs (Intel Xeon), summing to 77 s.", "r²SCAN+SOC single point with band energies (6 atoms, 75 k-points, with a search for the band edges over many further k-points): 17 s on 16 vCPUs (Intel Xeon).", "Together these used 12 vCPU-minutes."]}}